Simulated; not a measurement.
{"conductor": "NiAl (CsCl type)", "grain_boundary": "asymmetric 52.2° boundary (3 -4 0)/(2 -11 10) (Σ75)", "guest": "C", "series": ["C at the asymmetric 52.2° boundary (3 -4 0)/(2 -11 10) (Σ75) of NiAl (CsCl type)", "1.63 guests per nm² at the asymmetric 52.2° boundary (3 -4 0)/(2 -11 10) (Σ75) of NiAl (CsCl type)"], "method_of_the_energies": "Plane-wave PAW DFT in our DFT code, at 0 K, without vibrations or spin–orbit coupling. The periodic cell has 318 atoms, and two boundaries about 15 Å apart, which an inversion makes alike. r²SCAN relaxed its atoms (to 0.015 eV/Å, on a coarser mesh, and without the program's test for saddles) and its third vector. The energies are single points on a mesh of 18 k-points in the whole zone, in a single layer along the normal, with a Gaussian smearing of 0.15 eV extrapolated to none, and with the search for lower electronic states on. Those in PBEsol and RPBE are on r²SCAN's structures, scaled evenly to each method's own bulk volume. The plane waves fade out smoothly around 540 eV in r²SCAN, 510 eV in PBEsol and 510 eV in RPBE. The segregation energy is the mean cost of moving a guest to the boundary from the perfect crystal, so a negative one favours the boundary. In the perfect crystal the guest is taken as an added atom, and has the lowest of 3 forms that r²SCAN relaxed, in holes that a learned potential proposed. That cell is fixed, and has 144 sites and 84 k-points. Any of the host's formula units that are gained or lost count at the bulk's energy. The clean boundary has the same cutoffs and k-points.", "method_of_the_resistance": "Landauer transmission at zero bias between two semi-infinite perfect crystals, from plane-wave PAW DFT in our DFT code, in r²SCAN, PBEsol and LAK (the meta-GGA of Lebeda, Aschebrock and Kümmel), all on one structure. The junction's potential comes from a slab of 474 atoms, with about 15 Å or more of each crystal, k-points that span 38 Å or more, a Gaussian smearing of 0.1 eV and no search for lower electronic states. Each crystal's potential comes from a bulk run of its own. The plane waves fade out smoothly around 540 eV in r²SCAN, 510 eV in PBEsol and 570 eV in LAK. The conductance per area, G, is averaged over the electrons' energies at 300 K, with the atoms at rest, and is summed over 50 inequivalent k-points in r²SCAN, on a fixed mesh of 12×8. With G₁ and G₂ the perfect crystals' ballistic conductances, the specific resistance is 1/G − (1/G₁ + 1/G₂)/2, a formula that takes the arriving electrons' directions to be randomised. 1 fΩ m² is 10⁻¹⁵ Ω m². The junction is one boundary of the periodic cell, cut midway to the next on each side, and not relaxed again. The program's second, refined self-consistent run was left out.", "structure_found_by": "The clean boundary is the lowest that r²SCAN relaxed after a search on learned potentials. Each of its repeats was given 2 guests. 4 independent searches, and one more from their best, made 10,776 trials on the learned NEP89 and PET-MAD-XS, many with annealing, that varied the guests' places and the host's atoms. The learned PET-MAD ranked the best, and another learned potential annealed the lowest again. r²SCAN relaxed 19 candidates, and this is the lowest that ended soundly, as the relaxation's mesh ranked them. No larger repeat was tried, and the search kept the boundary to a layer about 10 Å thick. The host could rebuild, so the added resistance includes any change of the host's own form, and the segregation energy any gain that the clean boundary's search had missed.", "tests": "For three lone O and C atoms at such boundaries in Ru and Cu, finer meshes at the boundary changed the segregation energy by at most 0.025 eV (2.5%). A finer sum over k-points, with 15 Å of each crystal in place of 11, changed the added resistance by at most 3% of itself. Thicker grains weren't tested with a guest. Without one, grains about 1.7 times as thick changed the resistance by 7% in MoSi2, by 4% in Cu and by under 2% in seven other conductors. On 15 ordered grain boundaries in 11 conductors, 25 Å of each crystal in the slab changed the resistance by at most 0.5%. As a second code, SIESTA with TBtrans repeated 21 of our smaller general boundaries and faults in PBEsol, on the same structures and by the same formula. Of those, 9 had guests, and all were drawn at random. Our DFT code's whole resistance differed from SIESTA's by a median 0.9%, and by at most 19%.", "lab_check": "We found no usable measurement of what a known amount of an impurity adds to a boundary's resistance. On elemental metals' clean boundaries this method missed its lab check, as in earlier studies, since real polycrystals resisted up to several times as much. These energies haven't been compared with measurements.", "geometry": {"chosen": "At random, from the boundaries with unlike planes on the two sides that fit a small periodic cell, are turned by over 15° and lie over 10° from a symmetric one, leaving out those near Σ3 to Σ11. It stands for a general boundary, but isn't a draw from a real film's.", "lower grain": {"plane": "(3 -4 0)", "along_x": "[0 0 -1]"}, "upper grain": {"plane": "(2 -11 10)", "along_x": "[-1 -2 -2]"}, "disorientation_deg": 52.2, "that_smallest_equivalent_rotation's_axis_from_the_boundary's_normal_deg": 90, "sigma": 75, "largest_strain_of_either_grain_in_the_plane_percent": 0.0, "r²SCAN_lattice_constants_A": [2.864, 2.864, 2.864]}, "doubts": ["Some of these results are doubtful; see the notes after them."], "guests_per_nm2": 1.63, "segregation_energy_eV": {"r²SCAN": -2.0, "PBEsol": -1.9, "RPBE": -1.66}, "resistance": {"r²SCAN": {"specific_resistance_fOhm_m2": 0.771, "conductance_per_fOhm_m2": 0.5741, "perfect_crystal's_ballistic_conductance_per_fOhm_m2": {"lower grain": 1.03, "upper grain": 1.04}, "percent_of_channels_reflected": {"lower grain": 44.0, "upper grain": 44.5}, "percent_that_must_reflect_for_want_of_a_channel_at_the_same_wavevector_of_this_cell": {"lower grain": 4.0, "upper grain": 4.0}, "change_in_the_resistance_on_every_other_k_point_percent": 0.1}, "PBEsol": {"specific_resistance_fOhm_m2": 0.742, "conductance_per_fOhm_m2": 0.5852, "perfect_crystal's_ballistic_conductance_per_fOhm_m2": {"lower grain": 1.03, "upper grain": 1.04}, "percent_of_channels_reflected": {"lower grain": 43.2, "upper grain": 43.6}, "percent_that_must_reflect_for_want_of_a_channel_at_the_same_wavevector_of_this_cell": {"lower grain": 3.0, "upper grain": 4.0}, "change_in_the_resistance_on_every_other_k_point_percent": 0.0}, "LAK": {"specific_resistance_fOhm_m2": 0.814, "conductance_per_fOhm_m2": 0.5603, "perfect_crystal's_ballistic_conductance_per_fOhm_m2": {"lower grain": 1.02, "upper grain": 1.04}, "percent_of_channels_reflected": {"lower grain": 45.3, "upper grain": 45.9}, "percent_that_must_reflect_for_want_of_a_channel_at_the_same_wavevector_of_this_cell": {"lower grain": 4.0, "upper grain": 5.0}, "change_in_the_resistance_on_every_other_k_point_percent": 0.0}}, "its_range_across_methods_as_percent_of_their_mean": 9.3, "resistivity_that_one_such_boundary_across_a_line_every_10_nm_would_add_uOhm_cm": {"r²SCAN": 7.71, "PBEsol": 7.42, "LAK": 8.14}, "the_clean_boundary": {"r²SCAN_energy_J_m2": 1.31, "specific_resistance_fOhm_m2": {"r²SCAN": 0.723, "PBEsol": 0.689, "LAK": 0.778}}, "added_resistance": {"fOhm_m2": {"r²SCAN": 0.049, "PBEsol": 0.053, "LAK": 0.036}, "as_percent_of_the_clean": {"r²SCAN": 6.7, "PBEsol": 7.7, "LAK": 4.6}, "agreement": "Every method has the resistance rise.", "fOhm_m2_on_every_other_k_point": {"r²SCAN": 0.046, "PBEsol": 0.051, "LAK": 0.03}}, "the_boundary": {"about": "In r²SCAN, against the perfect crystal with as many atoms. An atom is disturbed if its dozen or so nearest neighbours lie, as a root mean square, over 0.25 Å from their places on either side, where one of the wrong element counts as missing. Those counts, the distances and the holes are of the host's atoms alone. A guest's neighbours reach to 1.25 times its shortest bond to another element, allowing for the atoms' sizes.", "guests": [{"height_over_the_boundary's_plane_A": 0.2, "neighbours_A": [["Ni", 1.91], ["Ni", 1.91], ["Ni", 1.93], ["Al", 2.15], ["Al", 2.16], ["Al", 2.18]], "Voronoi_volume_A3": 8.3}, {"height_over_the_boundary's_plane_A": -0.5, "neighbours_A": [["Ni", 1.95], ["Ni", 1.95], ["Ni", 1.95], ["Ni", 1.97], ["Ni", 2.03], ["Al", 2.15], ["Al", 2.17]], "Voronoi_volume_A3": 7.7}], "the_guest_in_the_bulk": {"sort": "an added atom", "neighbours_A": [["Ni", 1.79], ["Ni", 1.79], ["Al", 2.04], ["Al", 2.04], ["Al", 2.04], ["Al", 2.04]], "Voronoi_volume_A3": 7.5}, "host's_atoms_gained_by_each_repeat": 2, "with_the_guests": {"repeat's_area_A2": 123.0, "excess_volume_A3_per_A2": 0.36, "disturbed_atoms_per_nm2": 40.6, "thickness_of_their_layer_A": 6.0, "change_in_pairs_within_2.67_A_per_nm2": {"Al–Al": 4.9, "Al–Ni": -31.7, "Ni–Ni": 16.3}, "shortest_distances_A": {"Al–Al": {"here": 2.53, "in_the_bulk": 2.86}, "Al–Ni": {"here": 2.25, "in_the_bulk": 2.48}, "Ni–Ni": {"here": 2.37, "in_the_bulk": 2.86}}, "roomiest_hole's_distance_to_its_atoms_A": {"here": 2.11, "in_the_bulk": 1.6}}, "clean": {"repeat's_area_A2": 123.0, "excess_volume_A3_per_A2": 0.29, "disturbed_atoms_per_nm2": 44.7, "thickness_of_their_layer_A": 6.8, "change_in_pairs_within_2.67_A_per_nm2": {"Al–Al": 7.3, "Al–Ni": -33.3, "Ni–Ni": 17.1}, "shortest_distances_A": {"Al–Al": {"here": 2.61, "in_the_bulk": 2.86}, "Al–Ni": {"here": 2.27, "in_the_bulk": 2.48}, "Ni–Ni": {"here": 2.38, "in_the_bulk": 2.86}}, "roomiest_hole's_distance_to_its_atoms_A": {"here": 2.08, "in_the_bulk": 1.6}}}, "structure": {"repeat_in_the_plane_A": [[8.5913, 0.0, 0.0], [-2.8638, 14.3188, 0.0]], "lower_crystal": {"fills_the_heights_below_A": -0.143, "vectors_A": [[-2.8638, 0.0, 0.0], [0.0, -14.3188, 0.0], [0.0, -4.0093, 0.5728]], "atoms_A": [["Ni", 4.296, 12.314, 0.286], ["Al", 2.864, 14.319, 0.0]]}, "atoms_between_A": [["Al", 2.865, 0.004, -0.001], ["Al", 0.0, 0.0, 0.0], ["Al", 5.726, -0.004, 0.001], ["Ni", 1.436, 12.328, 0.268], ["Ni", -1.429, 12.332, 0.279], ["Ni", 4.303, 12.317, 0.28], ["Al", 5.739, 10.315, 0.568], ["Al", 0.005, 10.317, 0.569], ["Al", 2.868, 10.314, 0.573], ["Ni", 4.299, 8.311, 0.871], ["Ni", 1.431, 8.31, 0.874], ["Ni", -1.429, 8.303, 0.879], ["Al", -0.009, 6.296, 1.126], ["Al", 2.863, 6.301, 1.135], ["Al", 5.724, 6.301, 1.138], ["Ni", 7.144, 4.282, 1.389], ["Ni", 4.294, 4.282, 1.405], ["Ni", 1.423, 4.279, 1.406], ["Al", 2.859, 2.274, 1.727], ["Al", 5.739, 2.269, 1.729], ["Al", -0.019, 2.269, 1.733], ["Ni", 1.43, 0.291, 2.062], ["Ni", 7.158, 0.279, 2.088], ["Ni", 4.307, 0.287, 2.089], ["Al", 2.867, 12.6, 2.277], ["Al", 0.003, 12.611, 2.281], ["Al", 5.75, 12.612, 2.29], ["Ni", 4.327, 10.587, 2.535], ["Ni", 1.416, 10.585, 2.545], ["Ni", -1.417, 10.592, 2.549], ["Al", 2.861, 8.586, 2.868], ["Al", -0.01, 8.59, 2.871], ["Al", 5.746, 8.586, 2.88], ["Ni", 1.403, 6.593, 3.13], ["Ni", 7.158, 6.582, 3.149], ["Ni", 4.298, 6.582, 3.162], ["Al", -0.045, 4.555, 3.355], ["Al", 2.863, 4.585, 3.374], ["Al", 5.719, 4.569, 3.385], ["Ni", 4.318, 2.59, 3.693], ["Ni", 1.401, 2.561, 3.714], ["Ni", 7.141, 2.552, 3.789], ["Al", 2.883, 0.58, 4.118], ["Al", 0.008, 0.583, 4.14], ["Al", 5.71, 0.583, 4.167], ["Ni", 4.317, 12.882, 4.26], ["Ni", 1.426, 12.858, 4.272], ["Ni", -1.382, 12.9, 4.324], ["Al", 2.894, 10.85, 4.465], ["Al", 5.779, 10.866, 4.518], ["Al", -0.01, 10.871, 4.555], ["Ni", 4.328, 8.853, 4.877], ["Ni", 1.382, 8.881, 4.888], ["Ni", -1.39, 8.873, 4.958], ["Al", 2.819, 6.896, 5.107], ["Al", -0.017, 6.891, 5.137], ["Al", 5.734, 6.879, 5.154], ["Ni", 1.34, 4.854, 5.245], ["Ni", 7.125, 4.852, 5.345], ["Ni", 4.315, 4.885, 5.37], ["Al", 2.829, 2.899, 5.601], ["Al", -0.03, 2.828, 5.823], ["Al", 5.758, 2.836, 5.824], ["Al", 2.917, 13.12, 6.244], ["Al", 5.743, 13.163, 6.26], ["Ni", 7.164, 0.821, 6.302], ["Ni", 1.499, 0.954, 6.342], ["Ni", 1.533, 11.092, 6.354], ["Ni", 4.327, 11.142, 6.371], ["Al", 0.082, 13.112, 6.389], ["Ni", -1.441, 11.118, 6.53], ["Ni", 4.415, 0.932, 6.687], ["Al", 2.854, 9.151, 6.839], ["Al", 5.739, 9.03, 6.87], ["Ni", 1.349, 7.271, 7.181], ["Al", 2.626, 5.264, 7.201], ["Al", -0.038, 5.14, 7.232], ["Ni", 4.003, 7.173, 7.237], ["Ni", -1.14, 7.26, 7.331], ["Al", 5.68, 5.232, 7.379], ["Al", 0.062, 9.411, 7.408], ["C", 2.863, 1.807, 7.474], ["Ni", 4.088, 3.427, 7.48], ["Ni", 1.503, 3.159, 7.843], ["C", 5.704, 7.266, 8.097], ["Al", 3.007, 11.231, 8.365], ["Ni", 4.469, 13.167, 8.398], ["Ni", 5.428, 10.695, 8.416], ["Ni", 0.553, 11.755, 8.444], ["Al", 0.205, 0.836, 8.501], ["Ni", 2.633, 0.18, 8.516], ["Al", -1.67, 12.492, 8.529], ["Al", 2.077, 13.75, 8.676], ["Ni", 6.458, 1.391, 8.834], ["Al", -0.6, 3.345, 9.156], ["Al", 4.149, 1.971, 9.188], ["Ni", 0.997, 5.369, 9.345], ["Al", 2.411, 7.45, 9.408], ["Ni", 5.667, 3.955, 9.422], ["Al", 7.12, 6.013, 9.501], ["Al", 3.31, 4.533, 9.521], ["Ni", 0.0, 7.991, 9.607], ["Ni", 4.711, 6.617, 9.624], ["Al", 6.097, 8.716, 9.671], ["Ni", 3.688, 9.543, 10.022], ["Al", 1.229, 10.073, 10.034], ["Ni", -1.188, 10.744, 10.188], ["Al", 5.011, 11.588, 10.443], ["Ni", 2.58, 12.175, 10.494], ["Al", 0.205, 12.821, 10.528], ["Ni", -2.156, 13.619, 10.553], ["Al", 4.079, 14.145, 10.677], ["Al", 2.202, 1.148, 10.861], ["Ni", 4.593, 0.421, 10.905], ["Ni", -0.16, 1.766, 10.975], ["Al", 6.096, 2.39, 11.14], ["Al", 1.326, 3.758, 11.201], ["Ni", 3.735, 3.032, 11.32], ["Ni", 7.538, 4.404, 11.324], ["Ni", 2.765, 5.835, 11.419], ["Al", 5.156, 5.097, 11.489], ["Al", 0.389, 6.452, 11.517], ["Ni", 6.583, 7.129, 11.61], ["Al", 4.194, 7.804, 11.728], ["Ni", 1.82, 8.454, 11.736], ["Al", -0.596, 9.093, 11.878], ["Ni", 5.608, 9.791, 12.018], ["Al", 3.17, 10.489, 12.209], ["Ni", 0.743, 11.14, 12.26], ["Al", -1.626, 11.846, 12.374], ["Ni", 4.568, 12.53, 12.582], ["Al", 2.196, 13.142, 12.682], ["Ni", -0.185, 13.831, 12.707], ["Al", 0.316, 0.178, 12.814], ["Ni", 6.547, 0.821, 12.942], ["Ni", 1.775, 2.172, 13.063], ["Al", 4.152, 1.455, 13.077], ["Al", 7.979, 2.831, 13.174], ["Ni", 5.568, 3.474, 13.298], ["Al", 3.193, 4.196, 13.355], ["Ni", 0.809, 4.843, 13.367], ["Al", 7.029, 5.508, 13.496], ["Ni", 4.64, 6.187, 13.611], ["Al", 2.259, 6.853, 13.633], ["Ni", -0.122, 7.513, 13.721], ["Al", 6.08, 8.175, 13.845], ["Ni", 3.702, 8.85, 13.955], ["Al", 1.297, 9.513, 14.02], ["Ni", -1.103, 10.182, 14.12], ["Al", 5.103, 10.853, 14.292], ["Ni", 2.705, 11.518, 14.443], ["Al", 0.307, 12.197, 14.499], ["Ni", -2.085, 12.863, 14.613], ["Al", 4.133, 13.532, 14.772], ["Ni", 1.757, 14.19, 14.872], ["Al", 2.228, 0.541, 14.91], ["Ni", -0.151, 1.222, 14.995], ["Al", 6.057, 1.876, 15.134], ["Ni", 3.672, 2.546, 15.193], ["Al", 1.285, 3.221, 15.236], ["Ni", 7.492, 3.887, 15.343]], "upper_crystal": {"fills_the_heights_above_A": 15.391, "vectors_A": [[-8.5913, 0.0, 0.0], [2.8638, -14.3188, 0.0], [3.8184, 1.3364, 0.1909]], "atoms_A": [["Ni", -1.099, 3.887, 15.343], ["Al", -3.485, 4.555, 15.439]]}}, "notes_on_the_results": {"doubts": ["The host has changed its form, which the added resistance includes. With the guests taken out again, r²SCAN relaxes it to 0.43 eV a repeat above the clean form, where it has 0.705 fΩ m² against the clean form's 0.723.", "Of the clean boundary. In r²SCAN, PBEsol and LAK: a crystal's potential in the slab strays from its bulk's by over 0.15 eV somewhere, so the slab may be too short."]}, "run_times": ["search for the boundary's low forms, on the learned potentials NEP89, PET-MAD-XS and PET-MAD, 5 runs: 7,919 to 7,981 s each on 32 vCPUs (AMD EPYC, Intel Xeon).", "anneals by molecular dynamics, and relaxations with a learned potential, and not DFT (314 atoms): 428 s on one shared H100.", "r²SCAN relaxation of a form of the boundary, in our DFT code, 19 runs (314 to 318 atoms): 12 to 19 s each on one H200.", "r²SCAN single points of the grains' perfect crystals, in our DFT code, 2 runs (2 atoms): 10 to 21 s each on one H200.", "r²SCAN relaxation of the clean boundary, in our DFT code (310 atoms): 15 s on one H200.", "relaxations of the guest in the perfect crystal's holes, on the learned potential PET-MAD (145 atoms): 88 s on 32 vCPUs (Intel Xeon).", "r²SCAN relaxation of the guest in the perfect crystal, in our DFT code, 3 runs (145 atoms): 11 to 16 s each on one H200.", "r²SCAN single point of the perfect supercell, in our DFT code, 2 runs (144 atoms): 7 to 56 s each on one H200.", "r²SCAN single point of the guest in the perfect crystal, in our DFT code (145 atoms): 69 s on one H200.", "PBEsol relaxation of the bulk, in our DFT code (2 atoms): 6 s on 16 vCPUs (AMD EPYC).", "PBEsol single point of the guest in the perfect crystal, in our DFT code (145 atoms): 37 s on one H200.", "PBEsol single point of the perfect supercell, in our DFT code (144 atoms): 54 s on one H200.", "RPBE relaxation of the bulk, in our DFT code (2 atoms): 6 s on 16 vCPUs (AMD EPYC).", "RPBE single point of the guest in the perfect crystal, in our DFT code (145 atoms): 38 s on one H200.", "RPBE single point of the perfect supercell, in our DFT code (144 atoms): 29 s on one H200.", "r²SCAN single point of the bicrystal with its guests, in our DFT code (318 atoms): 77 s on one H200.", "PBEsol single point of the bicrystal with its guests, in our DFT code (318 atoms): 31 s on one H200.", "PBEsol single points of the grains' perfect crystals, in our DFT code (2 atoms): 18 s on one H200.", "RPBE single point of the bicrystal with its guests, in our DFT code (318 atoms): 32 s on one H200.", "RPBE single points of the grains' perfect crystals, in our DFT code (2 atoms): 11 s on one H200.", "r²SCAN single point of the bicrystal, in our DFT code (310 atoms): 71 s on one H200.", "PBEsol single point of the bicrystal, in our DFT code (310 atoms): 29 s on one H200.", "RPBE single point of the bicrystal, in our DFT code (310 atoms): 30 s on one H200.", "r²SCAN transmission in our DFT code, 3 runs (470 to 474 atoms): 295 to 350 s each on one H200.", "PBEsol transmission in our DFT code, 2 runs (470 to 474 atoms): 267 to 307 s each on one H200.", "LAK transmission in our DFT code, 2 runs (470 to 474 atoms): 378 to 414 s each on one H200.", "r²SCAN relaxation of the boundary with its guests taken out again, in our DFT code (314 atoms): 14 s on one H200."]}